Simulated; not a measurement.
{"material": "amorphous C₅₆H₄₄ at 1.587 g/cm³", "family": "covalent amorphous films", "design": {"base": "C", "second": "H", "second_percent": 44, "third": null, "third_percent": 0, "fourth": null, "fourth_percent": 0, "packing": 66}, "nominal_atomic_percent": {"C": 56.0, "H": 44.0}, "method": "One cell of this glass, which learned potentials quenched from the melt and DFT then relaxed. One cell's values scatter about the glass's. Springs hindered gas molecules from forming while it was hot, and where there is Si they also hinder any O from bonding to C or H. The density is an input. So fast a quench leaves far more dangling bonds than a real film has, and the composition may really crystallise or unmix. VASP then calculated the cells in r²SCAN+rVV10 at one k-point, without spin. A cell counts as relaxed if no force is over 0.15 eV/Å. A learned potential proposes how the ions follow a strain or a field, and directions in which it slides are pinned. That can leave one cell's modulus a fifth too high. The moduli are Voigt's averages, an upper bound. Neighbours are counted within 0.4 Å of the sum of their covalent radii but not across four-membered rings, and their means are over the atoms other than hydrogen. The mean bond length averages each kind of bond's median, and leaves out bonds to hydrogen. The formation energy is from the elements' crystals and molecules, whose runs had their own cutoff and k-meshes, with no correction. The electrons' responses are plain r²SCAN's. The spectrum is of independent electrons on a finer mesh, with the empty bands raised by HSE06's shift. The index is at 633 nm, from ε∞ in a finite field, with that spectrum's dispersion. A defect's absorption can pull a cell's index below √ε∞.", "check_against_measurements": {"summary": "Against measurements on deposited films, at their measured densities, this method's mean error, and its root-mean-square error in a change, were: Young's modulus 15% high and 31% (9 cases, and 4 with no value); index 31% high and 76% (10 cases, and 7 with no value); dielectric constant κ 4% low and 23% (13 cases, and 1 with no value). Over amorphous materials of all sorts, they were 1% high and 2% for 50 bond lengths, and 1% high and 13% for 53 coordination numbers. The index did no better than predicting no change. No formation energy or thermal conductivity was compared.", "properties": {"Young's modulus": {"bar": "missed, with an error in a change of 31%, against a bar of 22% and 143% for predicting no change", "least_change_taken_as_resolved": "37%"}, "dielectric constant κ": {"bar": "missed, with an error in a change of 23%, against a bar of 15% and 40% for predicting no change", "least_change_taken_as_resolved": "27%"}, "mean bond length": {"bar": "missed, with an error in a change of 2.7% among films, against a bar of 2% and 22% for predicting no change", "least_change_taken_as_resolved": "4%"}, "mean coordination number": {"bar": "missed, with an error in a change of 13% (15% among films), against a bar of 10% and 69% for predicting no change", "least_change_taken_as_resolved": "17%"}}, "failed": {"refractive index": "an error in a change of 76%, against a bar of 3.5% and 18% for predicting no change"}}, "atoms_in_the_cell": {"C": 82, "H": 64}, "density_g_per_cm3": 1.587, "youngs_modulus_gpa": 50.916, "mean_coordination": 3.268, "mean_bond_length_angstrom": 1.434, "formation_energy_ev_per_atom": 0.078, "pressure_gpa": 3.3, "bulk_modulus_gpa": 49.64, "shear_modulus_gpa": 19.155, "hse06_gap_between_levels_at_gamma_ev": 0.35, "failures": ["It gave no response to a field. Its gap in r²SCAN is under 0.25 eV, which is too narrow for a finite field."], "structure_from_the_learned_potential": {"cubic_cell_side_angstrom": 10.317, "positions_angstrom": {"C": [[7.026, 10.277, 6.606], [2.549, 4.787, 0.448], [3.778, 2.897, 5.262], [8.844, 4.973, 0.591], [5.708, 4.119, 0.018], [6.972, 4.875, 6.931], [9.719, 5.313, 1.755], [2.137, 8.343, 5.166], [4.669, 9.081, 1.953], [8.103, 3.913, 6.625], [3.28, 7.974, 5.901], [2.226, 1.232, 0.452], [9.338, 2.17, 8.017], [7.858, 10.131, 3.786], [6.411, 5.702, 5.821], [7.216, 1.01, 4.328], [1.292, 6.964, 1.887], [7.039, 5.723, 4.635], [8.092, 9.817, 2.408], [5.228, 6.901, 7.585], [0.849, 6.047, 7.728], [5.67, 5.224, 0.783], [4.378, 8.19, 9.477], [4.927, 2.913, 0.408], [8.157, 8.099, 6.868], [4.317, 7.825, 8.13], [8.692, 3.704, 10.28], [4.673, 5.541, 1.78], [8.392, 9.269, 4.764], [3.656, 9.278, 9.967], [0.909, 4.478, 3.564], [8.66, 6.126, 10.194], [2.661, 9.516, 7.743], [0.441, 6.256, 0.933], [1.068, 2.176, 4.114], [1.936, 7.822, 3.91], [9.452, 8.469, 4.415], [2.986, 7.028, 3.389], [9.439, 3.03, 2.944], [3.341, 5.603, 1.422], [10.133, 4.244, 2.734], [7.335, 0.135, 1.332], [6.683, 0.552, 9.267], [0.875, 7.785, 2.927], [2.964, 0.492, 1.385], [3.734, 9.738, 1.004], [1.152, 5.361, 6.61], [5.93, 4.1, 7.772], [2.585, 6.508, 2.149], [6.535, 4.003, 9.129], [1.291, 5.45, 10.194], [4.129, 6.667, 4.029], [9.726, 7.127, 0.173], [4.708, 9.731, 3.319], [9.949, 1.487, 6.841], [5.305, 6.584, 6.246], [7.973, 2.803, 2.608], [8.481, 3.238, 7.895], [8.415, 9.097, 9.941], [9.086, 8.878, 2.075], [3.615, 1.721, 6.223], [10.159, 1.983, 3.515], [2.838, 9.998, 9.042], [9.899, 8.368, 3.11], [2.563, 3.778, 5.297], [6.319, 10.15, 7.939], [2.362, 4.634, 6.327], [9.529, 2.604, 0.077], [6.731, 0.93, 5.709], [5.091, 5.86, 3.202], [7.506, 10.187, 0.02], [7.195, 2.252, 3.763], [2.219, 0.876, 9.452], [3.391, 8.454, 7.254], [6.525, 6.383, 3.409], [4.278, 7.093, 5.373], [7.857, 3.693, 9.113], [1.522, 3.483, 4.308], [1.712, 6.259, 8.929], [7.89, 9.201, 6.144], [9.434, 8.595, 0.642], [9.698, 1.765, 9.31]], "H": [[8.703, 7.275, 6.439], [7.124, 1.524, 9.056], [8.974, 4.447, 6.234], [3.167, 4.717, 7.049], [5.627, 2.156, 0.751], [0.665, 4.634, 9.835], [1.31, 5.472, 3.629], [1.401, 8.975, 5.639], [3.14, 4.389, 9.946], [1.729, 1.489, 8.711], [4.958, 4.575, 7.799], [4.662, 3.481, 5.524], [5.024, 0.454, 3.245], [5.664, 9.093, 1.507], [10.077, 2.4, 0.98], [5.035, 7.638, 10.135], [4.41, 8.031, 2.021], [5.723, 0.768, 9.726], [5.944, 6.494, 8.283], [6.242, 9.091, 8.145], [3.732, 9.712, 3.797], [6.521, 7.473, 3.486], [0.392, 5.316, 5.838], [7.51, 3.738, 2.302], [2.232, 3.927, 1.048], [2.73, 5.974, 8.685], [7.926, 5.111, 4.519], [7.158, 6.13, 2.562], [8.115, 6.144, 9.262], [5.291, 0.141, 7.749], [6.122, 1.762, 6.03], [6.64, 3.002, 4.318], [9.729, 0.993, 3.533], [7.835, 3.19, 5.855], [1.963, 10.04, 7.112], [0.07, 9.121, 0.47], [4.366, 2.472, 9.902], [9.978, 7.915, 5.175], [5.106, 4.851, 3.649], [7.921, 2.145, 1.747], [0.588, 1.96, 6.609], [4.251, 3.12, 1.233], [4.207, 0.857, 5.932], [3.933, 2.525, 4.247], [10.244, 0.848, 9.44], [7.763, 7.961, 7.856], [5.792, 3.104, 7.34], [10.126, 0.432, 7.055], [1.578, 1.328, 4.55], [10.179, 6.495, 7.755], [2.578, 1.406, 6.249], [2.968, 0.825, 2.412], [7.747, 8.253, 9.718], [6.544, 0.803, 1.641], [3.875, 1.997, 7.246], [1.77, 7.323, 9.167], [9.188, 6.072, 2.342], [5.404, 9.233, 3.987], [7.417, 5.599, 7.623], [6.406, 5.999, 0.594], [10.152, 7.352, 9.51], [8.914, 9.314, 8.995], [1.703, 2.114, 0.782], [9.334, 1.556, 5.951]]}}, "structure_relaxed_by_dft": {"cubic_cell_side_angstrom": 10.317, "positions_angstrom": {"C": [[6.999, 10.238, 6.612], [2.601, 4.818, 0.422], [3.815, 2.899, 5.246], [8.841, 4.932, 0.575], [5.785, 4.172, 0.066], [6.962, 4.896, 6.935], [9.715, 5.283, 1.745], [2.099, 8.33, 5.183], [4.628, 9.112, 1.97], [8.056, 3.894, 6.602], [3.248, 7.98, 5.912], [2.249, 1.319, 0.437], [9.34, 2.15, 7.962], [7.841, 10.095, 3.803], [6.401, 5.732, 5.828], [7.204, 0.982, 4.339], [1.276, 6.946, 1.878], [7.021, 5.741, 4.634], [8.062, 9.771, 2.424], [5.224, 6.945, 7.597], [0.814, 5.989, 7.725], [5.677, 5.328, 0.748], [4.362, 8.236, 9.486], [5.069, 2.954, 0.552], [8.162, 8.074, 6.893], [4.299, 7.86, 8.142], [8.703, 3.667, 10.258], [4.688, 5.621, 1.753], [8.376, 9.231, 4.785], [3.632, 9.324, 9.972], [0.929, 4.451, 3.554], [8.633, 6.105, 10.192], [2.642, 9.554, 7.742], [0.436, 6.225, 0.922], [1.123, 2.134, 4.063], [1.909, 7.801, 3.922], [9.435, 8.428, 4.434], [2.968, 7.029, 3.401], [9.46, 2.998, 2.932], [3.351, 5.651, 1.402], [10.147, 4.218, 2.722], [7.315, 0.107, 1.35], [6.685, 0.548, 9.27], [0.85, 7.76, 2.93], [2.982, 0.575, 1.378], [3.72, 9.793, 1.006], [1.132, 5.308, 6.604], [5.915, 4.154, 7.805], [2.569, 6.512, 2.15], [6.56, 4.012, 9.141], [1.305, 5.43, 10.184], [4.124, 6.686, 4.036], [9.716, 7.106, 0.162], [4.654, 9.753, 3.343], [9.948, 1.48, 6.779], [5.3, 6.624, 6.257], [7.986, 2.769, 2.606], [8.465, 3.202, 7.86], [8.403, 9.083, 9.95], [9.05, 8.826, 2.089], [3.625, 1.71, 6.198], [10.199, 1.945, 3.483], [2.82, 10.047, 9.038], [9.874, 8.333, 3.12], [2.586, 3.764, 5.282], [6.309, 10.116, 7.957], [2.368, 4.624, 6.31], [9.525, 2.534, 0.052], [6.698, 0.892, 5.71], [5.098, 5.898, 3.19], [7.494, 10.179, 0.034], [7.209, 2.224, 3.771], [2.221, 0.945, 9.44], [3.365, 8.475, 7.264], [6.527, 6.419, 3.404], [4.267, 7.11, 5.38], [7.872, 3.663, 9.091], [1.556, 3.448, 4.284], [1.688, 6.243, 8.91], [7.873, 9.169, 6.161], [9.419, 8.562, 0.653], [9.696, 1.722, 9.266]], "H": [[8.733, 7.258, 6.477], [7.174, 1.489, 9.017], [8.942, 4.4, 6.196], [3.176, 4.743, 7.027], [5.801, 2.202, 0.847], [0.701, 4.586, 9.837], [1.313, 5.45, 3.66], [1.348, 8.951, 5.654], [3.214, 4.454, 9.911], [1.726, 1.553, 8.692], [4.958, 4.665, 7.878], [4.694, 3.489, 5.528], [4.977, 0.479, 3.281], [5.634, 9.095, 1.54], [10.061, 2.297, 0.957], [5.048, 7.708, 10.139], [4.343, 8.065, 2.03], [5.733, 0.823, 9.722], [5.946, 6.552, 8.301], [6.273, 9.057, 8.179], [3.667, 9.735, 3.807], [6.53, 7.512, 3.484], [0.362, 5.231, 5.841], [7.527, 3.714, 2.308], [2.345, 3.93, 1.017], [2.715, 5.987, 8.65], [7.887, 5.095, 4.507], [7.159, 6.158, 2.554], [8.113, 6.123, 9.245], [5.269, 0.077, 7.773], [6.081, 1.724, 6.027], [6.662, 2.986, 4.322], [9.773, 0.95, 3.496], [7.747, 3.182, 5.839], [1.959, 10.087, 7.096], [0.064, 9.089, 0.506], [4.436, 2.497, 10.103], [9.973, 7.875, 5.19], [5.108, 4.868, 3.605], [7.918, 2.113, 1.739], [0.613, 1.917, 6.568], [4.451, 3.189, 1.423], [4.191, 0.826, 5.902], [3.987, 2.539, 4.225], [10.241, 0.798, 9.382], [7.766, 7.929, 7.88], [5.717, 3.161, 7.376], [10.081, 0.408, 6.962], [1.651, 1.278, 4.466], [10.116, 6.376, 7.78], [2.575, 1.431, 6.228], [2.999, 0.922, 2.404], [7.715, 8.249, 9.728], [6.521, 0.77, 1.669], [3.894, 1.979, 7.226], [1.717, 7.315, 9.141], [9.165, 6.036, 2.329], [5.341, 9.239, 4.015], [7.441, 5.612, 7.613], [6.383, 6.137, 0.507], [10.124, 7.344, 9.492], [8.903, 9.301, 9.001], [1.733, 2.21, 0.764], [9.347, 1.602, 5.88]]}}, "run_times": ["melt and quenches on learned NEPs in LAMMPS, and an anneal on PET-MAD-S 1.6, 6 runs (145 to 146 atoms): 10,347 to 11,283 s each on 4 vCPUs (AMD EPYC).", "r²SCAN+rVV10 relaxation in VASP, 6 runs (145 to 146 atoms): 604 to 2,866 s each on 16 vCPUs (AMD EPYC).", "r²SCAN response to a field in VASP, with no result, 3 runs: 56 to 76 s each on 16 vCPUs (AMD EPYC, Intel Xeon).", "r²SCAN+rVV10 elastic constants in VASP, 6 runs (145 to 146 atoms): 811 to 1,152 s each on 16 vCPUs (AMD EPYC).", "HSE06 levels in VASP, 4 runs (145 to 146 atoms): 75 to 503 s each on 16 vCPUs (AMD EPYC).", "r²SCAN optical spectrum in VASP, 4 runs (145 to 146 atoms): 365 to 420 s each on 16 vCPUs (AMD EPYC).", "r²SCAN response to a field in VASP (146 atoms): 817 s on 16 vCPUs (AMD EPYC).", "r²SCAN+rVV10 force constants in VASP (146 atoms): 569 s on 16 vCPUs (AMD EPYC)."]}